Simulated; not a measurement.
{"formula": "Y4Zr3O12", "space_group": "P1", "property": "relaxed structure and formation energy", "method": {"name": "r²SCAN", "program": "dft", "known_error": "On oxides and halides in our tests, it missed measured formation enthalpies by 0.07 eV per atom and volumes by 1% on average. Its competing phases and elements may have used any of our builds. Put on one zero, their energies agreed within 0.13 meV per atom in nine of ten, but about one magnetic run in fifty ended in another state."}, "notes": ["A learned potential took the relaxation's first steps, and DFT finished it. No distortion of lower symmetry was looked for, except any that an order of spins or orbitals brings, so the crystal may be unstable against one.", "The hull is built from a list of measured and predicted phases of these elements, in the same method. Most of those were relaxed by a learned potential and then loosely by DFT, which in a few left the potential's cell as it was.", "In our tests the cohesive energies of 22 transition metals missed by 0.4 eV per atom on average, and a compound carries its elements' errors in proportion.", "A label such as Y1 counts that element's sites, in the structure's order.", "The formation energy is relative to hcp Y (ferromagnetic in r²SCAN, unlike the real metal; the moments lower that metal by about 40 meV per Y atom), ω-Zr (lower in r²SCAN than its usual form) and O₂ molecules.", "The relaxed crystal is itself among the listed phases, one from the Materials Project.", "The gap in r²SCAN is typically 20 to 30% too narrow, by our tests."], "values": {"formation_energy_eV_per_atom": -3.837, "energy_above_hull_meV_per_atom": 7, "cohesive_energy_eV_per_atom": 7.4, "band_gap_eV": 4.84, "gap_is_direct": false, "least_direct_gap_eV": 4.93, "density_g_per_cm3": 5.48, "volume_Å3_per_atom": 13.1, "magnetic_order": "none", "dimensions_of_bonding": 3, "is_polar": true, "nearest_neighbours_Å": {"Zr–O": 2.06, "Y–O": 2.2}, "neighbours": {"Y1 and Y3": "7 O at 2.21 to 2.52 Å", "Y2 and Y4": "7 O (6 at 2.20 to 2.37 and 1 at 2.67 to 2.68 Å)", "Zr1": "7 O at 2.06 to 2.41 Å", "Zr2": "6 O at 2.08 to 2.14 Å [ZrO₆ octahedron, angles 77 to 101°]", "Zr3": "7 O (6 at 2.09 to 2.22 and 1 at 2.57 Å)", "O1": "2 Zr at 2.08 and 2.14 Å and 2 Y at 2.32 and 2.67 Å", "O2": "3 Y (1 at 2.21, 1 at 2.26 and 1 at 2.28 Å) and 1 Zr at 2.22 Å", "O3 and O11": "2 Zr at 2.09 to 2.24 Å and 2 Y at 2.29 to 2.52 Å", "O4, O5, O8 and O12": "1 Zr at 2.06 to 2.14 Å and 3 Y at 2.20 to 2.51 Å", "O6 and O10": "2 Zr (1 at 2.08 to 2.11 and 1 at 2.41 to 2.57 Å) and 2 Y at 2.25 to 2.27 Å", "O7": "2 Zr at 2.17 and 2.21 Å and 2 Y at 2.21 and 2.32 Å", "O9": "3 Zr (1 at 2.14 and 2 at 2.18 Å) and 1 Y at 2.68 Å"}, "shortest_distances_of_other_pairs_Å": {"Zr–Zr": 3.51, "Y–Y": 3.51, "Y–Zr": 3.52}, "lowest_mixture_of_other_formulas": [{"formula": "Y2Zr4O11", "space_group": "Cm", "share_of_atoms": 0.671, "formation_energy_eV_per_atom": -3.811, "structure_is_from": "our own calculations"}, {"formula": "Y2O3", "space_group": "Ia-3", "share_of_atoms": 0.329, "formation_energy_eV_per_atom": -3.871, "structure_is_from": "the Materials Project"}], "energy_above_that_mixture_meV_per_atom": -6}, "structure": {"cell": {"a": 6.373, "b": 6.394, "c": 6.392, "alpha": 98.85, "beta": 99.26, "gamma": 99.69}, "sites": [["Y", "1a", 0, 0, 0], ["Y", "1a", 0.0912, 0.2527, 0.5551], ["Y", "1a", 0.3928, 0.7812, 0.7246], ["Y", "1a", 0.5581, 0.0796, 0.2558], ["Zr", "1a", 0.3122, 0.5295, 0.1651], ["Zr", "1a", 0.7021, 0.3934, 0.8627], ["Zr", "1a", 0.8401, 0.7004, 0.4696], ["O", "1a", 0.0188, 0.3544, 0.954], ["O", "1a", 0.106, 0.9509, 0.679], ["O", "1a", 0.1141, 0.5733, 0.4223], ["O", "1a", 0.2724, 0.2283, 0.2738], ["O", "1a", 0.2769, 0.8077, 0.0493], ["O", "1a", 0.3815, 0.4461, 0.8044], ["O", "1a", 0.5209, 0.783, 0.4239], ["O", "1a", 0.6262, 0.0795, 0.9188], ["O", "1a", 0.6447, 0.4837, 0.1815], ["O", "1a", 0.7534, 0.3165, 0.5493], ["O", "1a", 0.7715, 0.7043, 0.7838], ["O", "1a", 0.8764, 0.9546, 0.2981]], "relaxed_in": "r²SCAN", "before_relaxation": {"source": "a calculated one from the Materials Project", "space_group": "P1", "cell": {"a": 6.377, "b": 6.388, "c": 6.39, "alpha": 98.82, "beta": 99.27, "gamma": 99.69}, "sites": [["Y", "1a", 0, 0, 0], ["Y", "1a", 0.091, 0.2528, 0.5545], ["Y", "1a", 0.3921, 0.7816, 0.7239], ["Y", "1a", 0.5583, 0.0803, 0.2553], ["Zr", "1a", 0.3116, 0.5297, 0.1647], ["Zr", "1a", 0.7018, 0.3942, 0.8623], ["Zr", "1a", 0.8394, 0.6996, 0.4696], ["O", "1a", 0.0182, 0.3544, 0.9536], ["O", "1a", 0.1051, 0.9506, 0.6784], ["O", "1a", 0.1141, 0.5736, 0.4211], ["O", "1a", 0.2725, 0.2282, 0.2737], ["O", "1a", 0.277, 0.8084, 0.0487], ["O", "1a", 0.3808, 0.446, 0.8034], ["O", "1a", 0.5207, 0.7831, 0.4236], ["O", "1a", 0.6253, 0.0801, 0.9177], ["O", "1a", 0.6443, 0.4844, 0.1804], ["O", "1a", 0.754, 0.3198, 0.548], ["O", "1a", 0.7708, 0.7052, 0.7843], ["O", "1a", 0.8758, 0.955, 0.2976]]}}, "notes_on_the_results": {"notes": ["Through its 7 O, Y1 shares edges with 6 Y and 3 Zr, and corners with 3 Zr. Through their 7 O, Y2 to Y4 each share edges with 4 Y and 5 Zr, and corners with 2 Y and 1 Zr. Through their 7 O, Zr1 and Zr3 each share edges with 7 Y and 2 Zr, and corners with 1 Y and 2 Zr. Through its 6 O, Zr2 shares edges with 4 Y and 2 Zr, and corners with 4 Y and 2 Zr (Zr–O–Zr 133 to 138°).", "The crystal lies 7 meV per atom above another structure of this formula, one from the Materials Project in space group P-1. That structure has a formation energy of −3.844 eV per atom and 13.3 Å³ per atom, and is listed with 19 atoms in its primitive cell. On its own mesh of k-points, that structure's gap is 4.7 eV in r²SCAN.", "No moments survive from a start with parallel spins.", "The band gap is indirect, from Γ to the zone-boundary point k = (−0.5, 0.5, 0.5). The least direct gap lies at the zone-boundary point k = (−0.5, 0.5, 0.5). Here k is in the reciprocal axes of the conventional cell."]}, "run_times": {"relaxation_and_ground_state": ["The learned potential PET-MAD, first guess at the structure, which DFT may not use (19 atoms): 15 s on 4 vCPUs (AMD EPYC).", "r²SCAN single point, 2 runs (19 atoms): 12 s (48 k-points, spin-polarised) and 16 s (168 k-points) on 16 vCPUs (AMD EPYC).", "r²SCAN relaxation (19 atoms, 48 k-points, 5 steps): 12 s on 16 vCPUs (AMD EPYC).", "r²SCAN single point with band energies, 3 runs (19 atoms, 48 k-points): from 11 s (bands at 45 k-points) to 25 s (bands at 155 k-points) on 16 vCPUs (AMD EPYC), summing to 50 s.", "Together these used 25 vCPU-minutes."]}}